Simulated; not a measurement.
{"formula": "Sn5TeSe4", "space_group": "I4", "property": "spin–orbit splittings at the band edges", "method": {"name": "r²SCAN with spin–orbit coupling", "program": "dft", "known_error": "In our tests on 11 semiconductors with no atom heavier than tellurium, r²SCAN's split-off energies were typically 5% under the measured ones (in Carrier and Wei, arXiv:cond-mat/0403409), while its gaps are usually too narrow, and its spin splittings have had only one test against measurement (Sakano et al., arXiv:1205.3005)."}, "notes": ["The bands, and so the gap, were made self-consistent with spin–orbit coupling, with no atom moved.", "Coordinates of k are in the reciprocal axes of the conventional cell.", "The remaining notes are on the crystal's structure and ground state.", "The ground state's two gaps alone don't show whether spin–orbit coupling has inverted the bands.", "With spin–orbit coupling a gap in r²SCAN+rVV10 is usually too narrow, unless the bands are inverted, so it needn't be nearer the real one than the gap without."], "caution": "Some of these results are doubtful; see the notes after them.", "values": {"r²SCAN_gap_without_the_coupling_eV": 0.46, "r²SCAN_gap_with_the_coupling_eV": 0.29, "valence_top_at": "near k = (0.01, 0.52, 0.41)", "conduction_bottom_at": "near k = (0.4, 0, 0.46)", "valence_spin_splitting_meV": 130, "conduction_spin_splitting_meV": 200}, "measured": ["Measured on SnSe0.8Te0.2 (alloy, Pnma): optical gap 0.6 eV (298 K, Te content approximately 20%, near solubility limit)."], "structure": {"cell": {"a": 9.589, "c": 6.144}, "sites": [["Sn", "2a", 0, 0, 0], ["Sn", "8c", 0.1083, 0.3071, 0.5275], ["Te", "2a", 0, 0, 0.489], ["Se", "8c", 0.1074, 0.2948, 0.9859]], "relaxed_in": "r²SCAN+rVV10", "starting_structure": "a calculated one from the Alexandria database"}, "ground_state": {"method": "r²SCAN+rVV10", "program": "dft", "energy_above_hull_meV_per_atom": 44, "magnetic_order": "none"}, "notes_on_the_results": {"notes": ["In so narrow a gap the coupling may have inverted the bands, which this calculation doesn't check.", "Without the coupling, neither edge is a threefold level that lies clear of the other bands, so no split-off energy is given.", "Spins at the valence edge: the band's two branches lie 134 meV apart. The edge lies 0.097 Å⁻¹ from the zone-boundary point k = (0.5, 0, 0.5), where time reversal makes them meet, and 85 meV higher than the band there. The mean of the two branches is higher at the edge too, and without the coupling the edge already lies 0.06 Å⁻¹ from that point. So it has been moved by something besides the splitting, and no linear coefficient describes it. Close to that point the band's branches part by 2αk, with α of 1.37 eV Å along [2 1 0], 0.77 roughly along [0 0 1], and next to nothing at right angles to both, which doesn't count as the edge's.", "Spins at the conduction edge: the band's two branches lie 203 meV apart. The edge lies 0.081 Å⁻¹ from the zone-boundary point k = (0.5, 0, 0.5), where time reversal makes them meet, and 261 meV lower than the band there. That is more than the splitting, so the edge has been moved by something else, and no linear coefficient describes it. Close to that point the band's branches part by 2αk, with α of 2.56 eV Å along [2 1 0], 1.46 roughly along [0 1 −3], and next to nothing at right angles to both, which doesn't count as the edge's.", "The remaining notes are on the crystal's structure and ground state.", "In r²SCAN+rVV10, a gap as narrow as this crystal's is often half the real one, or less."]}, "run_times": {"this_property": ["r²SCAN single point, 2 runs (10 atoms): 6 s (32 k-points) and 14 s (160 k-points) on 4 vCPUs (AMD EPYC).", "r²SCAN single point with band energies, 2 runs (10 atoms, 96 k-points): 19 s (bands at 15 k-points) and 28 s (bands at 61 k-points) on 4 vCPUs (AMD EPYC).", "r²SCAN single point with band energies, 3 runs (10 atoms, 96 k-points): from 12 s (bands at 66 k-points) to 15 s (bands at 90 k-points) on 16 vCPUs (AMD EPYC), summing to 42 s.", "r²SCAN+SOC single point with band energies (10 atoms, 48 k-points, with a search for the band edges over many further k-points): 69 s on 16 vCPUs (AMD EPYC).", "Together these used 34 vCPU-minutes."]}}